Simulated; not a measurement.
{"formula": "SnBi3", "space_group": "Pmmn", "property": "optical response and colour of a metal", "method": {"name": "r²SCAN+rVV10", "program": "dft", "known_error": "In our tests on 21 metals, its reflectance near 633 nm missed the measured one by 4 percentage points in the median, but by 19 to 28 in copper, TiN and AuAl₂, and in an earlier test by 38 in VN."}, "notes": ["The spectrum is that of independent particles, without local fields or spin–orbit coupling. The free electrons' damping isn't calculated, but taken as 0.1 eV. The transitions between bands are smeared by 0.1 eV, and their lifetimes, which would smooth peaks and dips, are left out.", "A reflectance is a flat surface's at normal incidence, and the colour is that of its mirror reflection in daylight. They and ε are means over polarisations. The film is free-standing and has that mean ε, and the sunlight is AM1.5G. The sphere is far smaller than the wavelength, and a value for a range is a mean over photon energy.", "The lowest plasmon is taken as the first energy at which ε₁ rises through zero with an ε₂ under 2, or under 5 if that zero is sharp. The strongest peak of energy loss can lie far higher."], "structure": {"origin_choice": 2, "cell": {"a": 6.276, "b": 8.856, "c": 4.811}, "sites": [["Sn", "2a", 0.25, 0.25, 0.026], ["Bi", "2b", 0.25, 0.75, 0.0394], ["Bi", "4e", 0.25, 0.0084, 0.4621]], "relaxed_in": "r²SCAN+rVV10", "starting_structure": "a calculated one from the Alexandria database"}, "values": {"unscreened_plasma_energy_of_free_electrons_eV": 6.33, "least_unscreened_plasma_energy_over_polarisations_eV": 3.94, "polarisation_of_plasmon_and_onset": "along a", "lowest_plasmon_eV": 5.05, "interband_onset_eV": null, "reflectance_percent": {"450 nm": 83, "550 nm": 82, "633 nm": 80, "650 nm": 80}, "permittivity_at_633_nm": {"ε1": -28, "ε2": 33}, "interband_ε2": {"0.5 eV": 82, "0.75 eV": 51, "1 eV": 30, "1.25 eV": 36, "1.5 eV": 54, "2 eV": 31, "3 eV": 6.2, "5 eV": 3.0}, "plasmonic_quality_−ε1/ε2_at_633_nm": 0.83, "colour_CIELAB": {"L*": 93, "a*": 0, "b*": -1, "C*": 1}, "sunlight_absorbed_by_an_opaque_piece_percent": 21, "daylight_through_a_10_nm_film_percent": 13, "width_of_hyperbolic_range_eV": 0.36, "absorption_of_a_small_sphere_in_water_um2_per_um3": {"400 to 700 nm": 6.6, "700 to 1350 nm": 1.8}, "mean_interband_ε2_from_800_to_2500_nm": 46}, "ground_state": {"method": "r²SCAN+rVV10", "program": "dft", "energy_above_hull_meV_per_atom": 61, "magnetic_order": "none"}, "notes_on_the_results": {"notes": ["The free electrons' plasma energy is 6.33 eV (8.5 along a, 5.7 along b and 3.9 along c). The plasmon is given for light polarised along a, where the crystal conducts best. With the transitions between bands, the lowest plasmon lies at 5.05 eV, where that polarisation's ε₁ rises through zero and ε₂, with the free electrons' part, is 2.9. With such a loss a zero counts only if its width is under a fifth of its energy, and this one's width is 0.85 eV. By axis, the lowest plasmons are: 5.05 eV along a, none under 8 eV (a zero at 1.22 eV is too damped) along b and none under 8 eV (a zero at 0.73 eV is too damped) along c.", "Up to 8 eV, the mean ε₂ of the transitions between bands has local peaks of 56 at 1.6 eV and 5.8 at 5.6 eV. For light polarised along a, the ε₂ of the transitions between bands is already over 1 at 0.3 eV, the lowest energy that is looked at, so no onset is given. A clear window, in which it stays under 1 just above the plasmon, is looked for only where the plasmon lies under 5 eV.", "At 633 nm, by axis, ε is −32 + 12i along a, −27 + 35i along b and −24 + 53i along c. Depending on the polarisation, it reflects 89% along a, 77% along b and 75% along c, a contrast of 14 points.", "Between 0.5 and 5 eV, a small sphere of it in water absorbs with its most prominent peak at 4.42 eV, where its cross-section for each volume is 179 μm² per μm³ and ε is −3.0 + 1.8i for the polarisation that absorbs most. The sphere's plasmon needs ε₁ near −3.5 and a small ε₂.", "From 0.92 eV to 1.28 eV the crystal is hyperbolic: ε₁ is negative for one polarisation and positive for another, and in both larger in size than ε₂. The loss matters least at 1.08 eV, where ε is −90 + 33i along a, −9.9 + 42i along b and 40 + 23i along c. Its lower end is set by the positive ε₁, and just beyond it ε is 19 + 19i along c. Its upper end is set by the positive ε₁, and just beyond it ε is 49 + 50i along c.", "The remaining notes are on the crystal's structure and ground state.", "Spin–orbit coupling takes the ground state's density of states at the Fermi level from 0.42 to 0.57 per eV per atom."]}, "run_times": {"this_property": ["r²SCAN+rVV10 single point with independent-particle optics (8 atoms, 224 k-points, 112-point k-mesh for the optics, 132 bands, k·p interpolation between the k-points): 3.7 min on 4 vCPUs (Intel Xeon)."]}}